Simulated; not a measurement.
{"formula": "RhPtGaAl", "space_group": "P4mm", "property": "Bader charges", "method": {"name": "r²SCAN, with Bader's analysis of the density", "program": "our DFT code", "known_error": "In our tests on over 100 crystals, our DFT code's and VASP's mean charges of an element differed by 0.01 e in the median, and by about 0.3 e at most, in perchlorates, where our DFT code's match a calculation with all the electrons."}, "notes": ["A Bader charge is not an oxidation state: in a salt it's usually smaller, and in an alloy it also counts how the atoms share the space.", "Our own script averages the atoms' charges, and gives any maximum of the density on a bond between two like atoms of a non-metal or metalloid to those atoms.", "Electrons between the atoms, as in an electride, count as an atom's unless the density has a maximum there.", "The values leave out spin–orbit coupling."], "structure": {"cell": {"a": 3.12, "c": 5.749}, "sites": [["Rh", "1a", 0, 0, 0], ["Pt", "1a", 0, 0, 0.4978], ["Ga", "1b", 0.5, 0.5, 0.7589], ["Al", "1b", 0.5, 0.5, 0.2455]], "relaxed_in": "r²SCAN", "starting_structure": "a calculated one from the Alexandria database"}, "values": {"mean_charges_e": {"Rh": -1.25, "Pt": -1.57, "Ga": 0.71, "Al": 2.12}, "mean_basin_volumes_Å3": {"Rh": 18.8, "Pt": 21.2, "Ga": 10.9, "Al": 5.1}}, "ground_state": {"method": "r²SCAN", "program": "our DFT code", "energy_above_hull_meV_per_atom": 104, "magnetic_order": "none"}, "run_times": {"this_property": ["Our DFT code, r²SCAN single point with Bader charges (4 atoms, 3,600 k-points): 44 s on 4 vCPUs (Intel Xeon)."]}}